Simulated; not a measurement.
{"formula": "Ti7NbN8", "space_group": "Fm-3m", "property": "Raman spectrum", "method": {"name": "harmonic modes at Γ, from force constants by perturbation theory in r²SCAN", "program": "The DFT code, with our own scripts for the modes and their symmetries", "known_error": "In our tests on 8 metals, half of 23 measured Raman lines were met within 2.1%, but three were 13 to 15% off."}, "notes": ["Only a few kinds of bond are examined in naming a mode's motion, so it may also stretch others.", "The lines' areas aren't calculated.", "The k-points can move a metal's low modes far: in our tests a denser mesh raised one by half in one metal, and made a large imaginary one real in another."], "caution": "Some of these results are doubtful; see the notes after them.", "values": {"lines_allowed_by_symmetry": 4, "strongest_line_cm-1": null, "strongest_line_percent_of_area": null, "strongest_line_efficiency_1e-9_per_cm_per_sr": null, "total_efficiency_1e-9_per_cm_per_sr": null, "lines": [{"frequency_cm-1": 519, "symmetry": "T2g", "kinetic_energy_and_motion": "N 100%; stretches Ti–N"}, {"frequency_cm-1": 574, "symmetry": "T2g", "kinetic_energy_and_motion": "N 100%; stretches Ti–N"}, {"frequency_cm-1": 586, "symmetry": "Eg", "kinetic_energy_and_motion": "N 100%; stretches Nb–N and Ti–N"}, {"frequency_cm-1": 621, "symmetry": "A1g", "kinetic_energy_and_motion": "N 100%; stretches Nb–N and Ti–N"}], "optical_modes_by_where_symmetry_allows_them": {"Raman": "A1g + Eg + 2T2g", "infrared": "7T1u", "neither Raman nor infrared": "A2u + Eu + T1g + 3T2u"}}, "structure": {"cell": {"a": 8.515}, "sites": [["Ti", "4a", 0, 0, 0], ["Ti", "24d", 0, 0.25, 0.25], ["Nb", "4b", 0.5, 0.5, 0.5], ["N", "8c", 0.25, 0.25, 0.25], ["N", "24e", 0.2461, 0, 0]], "relaxed_in": "r²SCAN", "starting_structure": "an ordered model of a disordered alloy, made by putting other elements into a structure from the Materials Project or the Crystallography Open Database and relaxing it with the learned potential PET-OMat"}, "ground_state": {"method": "r²SCAN", "program": "dft", "energy_above_hull_meV_per_atom": 27, "magnetic_order": "none"}, "notes_on_the_results": {"notes": ["In r²SCAN the crystal has no gap, so any laser would be in resonance.", "A separate calculation of its harmonic spectrum, by frozen waves, found no imaginary mode at its own wavevectors."]}, "run_times": {"this_property": ["r²SCAN DFPT Γ-point phonons with their ground state (16 atoms, 8×8×8 k-mesh): 15 min on 16 vCPUs (AMD EPYC)."]}}